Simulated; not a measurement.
{"formula": "YRh5Sn2", "space_group": "Immm", "property": "relaxed structure and formation energy", "method": {"name": "r²SCAN", "program": "dft", "known_error": "On alloys and other crystals with few anions or none in our tests, it missed measured formation enthalpies by 0.05 eV per atom and volumes by 1.5% on average. Its competing phases and elements may have used any of our builds. Put on one zero, their energies agreed within 0.13 meV per atom in nine of ten, but about one magnetic run in fifty ended in another state."}, "notes": ["The values with spin–orbit coupling rest on a further run, with no atom moved and the spins started along c. All the others leave it out.", "The hull is built from a list of measured and predicted phases of these elements, in the same method. Most of those were relaxed by a learned potential and then loosely by DFT, which in a few left the potential's cell as it was.", "In our tests the cohesive energies of 22 transition metals missed by 0.4 eV per atom on average, and a compound carries its elements' errors in proportion.", "The states at the Fermi level are averaged over about 0.1 eV.", "A label such as Rh1 counts that element's sites, in the structure's order.", "The formation energy is relative to hcp Y (ferromagnetic in r²SCAN, unlike the real metal; the moments lower that metal by about 40 meV per Y atom), fcc Rh and grey Sn.", "Our list of phases has no other structure of this formula, so none was compared.", "r²SCAN puts grey tin, the reference for Sn, about 0.1 eV per atom too far below white tin, the metal (against the real difference in Mehl et al., arXiv:2010.07168). So a metal's formation energy can be about 0.1 eV too high for each Sn atom, as our fit to measured intermetallics also finds, with a wide scatter. That changes its energy above the hull only where elemental Sn is a competing phase.", "The magnetic orders were compared without spin–orbit coupling, which is strong on Rh, and can change which is lowest."], "caution": "Some of these results are doubtful; see the notes after them.", "values": {"formation_energy_eV_per_atom": -0.439, "energy_above_hull_meV_per_atom": 136, "cohesive_energy_eV_per_atom": 5.17, "band_gap_eV": 0.0, "states_at_fermi_level_per_eV_per_atom": 0.87, "unenhanced_sommerfeld_coefficient_mJ_per_K2_per_mol_of_atoms": 2.04, "density_g_per_cm3": 9.64, "volume_Å3_per_atom": 18.1, "magnetic_order": "ferromagnetic", "kind_of_order_is_decided_in_this_method": false, "net_moment_μB_per_formula_unit": 0.79, "formation_energy_with_spin_orbit_eV_per_atom": -0.435, "band_gap_with_spin_orbit_eV": 0.0, "states_at_fermi_level_with_spin_orbit_per_eV_per_atom": 0.86, "dimensions_of_bonding": 3, "is_polar": false, "nearest_neighbours_Å": {"Rh–Sn": 2.57, "Y–Rh": 2.95}, "neighbours": {"Y": "10 Rh (8 at 2.95 and 2 at 2.97 Å)", "Rh1": "2 Sn at 2.60 Å, 8 Rh at 2.81 Å and 2 Y at 2.97 Å", "Rh2": "3 Sn (1 at 2.57 and 2 at 2.73 Å), 4 Rh (1 at 2.70, 1 at 2.76 and 2 at 2.81 Å) and 2 Y at 2.95 Å", "Sn": "7 Rh (2 at 2.57, 1 at 2.60 and 4 at 2.73 Å)"}, "shortest_distances_of_other_pairs_Å": {"Sn–Sn": 3.68, "Y–Sn": 3.94}, "lowest_mixture_of_other_formulas": [{"formula": "YRh4Sn2", "space_group": "Pnma", "share_of_atoms": 0.7, "formation_energy_eV_per_atom": -0.653, "structure_is_by_analogy": true}, {"formula": "Rh3Sn", "space_group": "I4/mmm", "share_of_atoms": 0.2, "formation_energy_eV_per_atom": -0.289, "structure_is_from": "our own calculations"}, {"formula": "YRh3", "space_group": "P6_3/mmc", "share_of_atoms": 0.1, "formation_energy_eV_per_atom": -0.598, "structure_is_from": "the Materials Project"}], "energy_above_that_mixture_meV_per_atom": 136}, "structure": {"cell": {"a": 4.077, "b": 5.942, "c": 11.958}, "sites": [["Y", "2a", 0, 0, 0], ["Rh", "2d", 0.5, 0, 0.5], ["Rh", "8l", 0, 0.2271, 0.3845], ["Sn", "4j", 0.5, 0, 0.2822]], "relaxed_in": "r²SCAN", "before_relaxation": {"source": "a guess, made by putting other elements into a known structure and scaling its cell", "space_group": "Immm", "cell": {"a": 4.081, "b": 7.023, "c": 10.378}, "sites": [["Y", "2a", 0, 0, 0], ["Rh", "2d", 0.5, 0, 0.5], ["Rh", "8l", 0, 0.2009, 0.3519], ["Sn", "4j", 0.5, 0, 0.2675]]}}, "notes_on_the_results": {"notes": ["DFT reaches this structure both by itself and after a learned potential has taken the relaxation's first steps. No distortion of lower symmetry was looked for, except any that an order of spins or orbitals brings, so the crystal may be unstable against one.", "In a separate calculation of its elastic constants at 0 K, a strain lowered the structure's energy, so it came out mechanically unstable. These values are for it undistorted.", "The crystal's relaxation moved far from the starting structure.", "The magnetic order is undecided, since the lowest states are too close to rank with confidence. DFT often gives a metal weak moments that the real one lacks, so this one's may not be real."]}, "run_times": {"relaxation_and_ground_state": ["The learned potential PET-MAD, first guess at the structure, which DFT may not use (8 atoms): 15 s on 4 vCPUs (AMD EPYC).", "r²SCAN single point, 7 runs (8 atoms): from 9 s (72 k-points, spin-polarised) to 17 s (288 k-points, spin-polarised, light settings) on 4 vCPUs (AMD EPYC), summing to 89 s.", "r²SCAN single point, 9 runs (spin-polarised): from 9 s (8 atoms, 648 k-points) to 41 s (16 atoms, 144 k-points, light settings) on 16 vCPUs (AMD EPYC), summing to 3.1 min.", "r²SCAN relaxation (8 atoms, 243 k-points, spin-polarised, 6 steps): 15 s on 16 vCPUs (AMD EPYC).", "r²SCAN relaxation, 2 runs (8 atoms): 8 s (120 k-points, 2 steps) and 17 s (128 k-points, 9 steps) on 4 vCPUs (AMD EPYC).", "r²SCAN single point with band energies (8 atoms, 648 k-points, bands at 249 k-points, spin-polarised): 21 s on 16 vCPUs (AMD EPYC).", "r²SCAN single point with density of states (8 atoms, 135 k-points, 1,080-point k-mesh for the density of states, spin-polarised): 9 s on 16 vCPUs (AMD EPYC).", "r²SCAN+SOC single point with density of states (8 atoms, 135 k-points, 1,080-point k-mesh for the density of states): 33 s on 16 vCPUs (AMD EPYC).", "Together these used 78 vCPU-minutes."]}}